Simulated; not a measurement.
{"series": "Cu(P(CH3)3)(acac)* → Cu(acac)* + P(CH3)3* (acac is acetylacetonate, C5H7O2), on the clean faces of conductors", "what_changes": "the face", "about": "These values are gathered from the members' own records, and the series may have further members that aren't given here. A pair of members is compared in the methods that have both. The methods disagree on it if two put it in opposite orders, each by more than any stated margin, and it's otherwise too close to tell if one is within that margin. Signs are counted likewise. A percentage is null where the mean size is within the margin. Agreement between methods doesn't show that they're right.", "quantities": [{"quantity": "the reaction's energy, in eV", "methods_and_checks": ["Plane-wave PAW DFT. rev-vdW-DF2 made the structures and vibrations, from starts that learned potentials proposed, and r²SCAN+rVV10, optB88-vdW and RPBE are single points on those structures. optB88-vdW is close kin to rev-vdW-DF2, so their agreement shows little, and RPBE has no dispersion, so it binds large fragments too weakly. A star marks what is adsorbed. Each fragment is alone in its cell on a clean face, where a film that grows is crowded and rough. Energies are electronic, with no zero-point energy unless they say so. Against 9 binding energies of H, O and small molecules on Ru, Rh and Ir, derived from measurements, the mean absolute error was 0.33 eV (29% of the mean size) in rev-vdW-DF2, 0.49 (43%) in r²SCAN+rVV10, 0.33 (29%) in optB88-vdW and 0.29 (25%) in RPBE. In rev-vdW-DF2, all of them were too strong. RPBE's error is mostly that of NH₃ and two alkanes, which it binds too weakly or not at all. In rev-vdW-DF2, 7 differences between them of over 0.2 eV (0.61 on average) were 25% off, and 100% had the right sign. So rev-vdW-DF2 missed our pass mark (0.2 eV and 25%, with differences under 50% off and 85% right in sign). Trends between faces are barely tested. No measured case had a halogen, a precursor or a large ligand, or was on Mo or a compound. In all 26 whole reactions that were checked against tabulated enthalpies (of metal halides, carbonyls and RuO₄), all four methods put the way from the gaseous precursor to the film too far uphill, by a mean 1.6 to 1.9 eV a molecule (47% to 57% of the mean size). Their spread doesn't show this error, and how it's shared among the steps is unknown."], "members": [{"member": "Cu(111)", "rev-vdW-DF2": -0.07, "r²SCAN+rVV10": -0.1, "optB88-vdW": 0.0, "RPBE": -0.36}, {"member": "η₂-CuAl(001)", "rev-vdW-DF2": -0.35, "r²SCAN+rVV10": -0.25, "optB88-vdW": -0.4, "RPBE": -0.18}, {"member": "θ-CuAl₂(001)", "note": "Cu(acac)* moves distant atoms of the slab by up to 0.51 Å, so its energy may include a change of the face itself.", "rev-vdW-DF2": 0.07, "r²SCAN+rVV10": 0.12, "optB88-vdW": 0.03, "RPBE": 0.08}, {"member": "θ-CuAl₂(101)", "rev-vdW-DF2": -0.62, "r²SCAN+rVV10": -0.76, "optB88-vdW": -0.53, "RPBE": -0.69}], "agreement": {"margin": 0.05, "all methods but RPBE": {"on_each_member's_sign": {"agree": 2, "disagree": 0, "too_close_to_tell": 2}, "on_each_pair's_order": {"agree": 5, "disagree": 0, "too_close_to_tell": 1}}, "all methods": {"on_each_member's_sign": {"agree": 2, "disagree": 0, "too_close_to_tell": 2}, "on_each_pair's_order": {"agree": 4, "disagree": 1, "too_close_to_tell": 1}}, "r²SCAN+rVV10 against rev-vdW-DF2": {"on_each_member's_sign": {"agree": 4, "disagree": 0}, "on_each_pair's_order": {"agree": 6, "disagree": 0}, "mean_difference": -0.005, "mean_absolute_difference_as_percent_of_the_mean_size": 28.8, "mean_absolute_difference_in_changes_between_members_as_percent_of_their_mean_size": 34.0}, "optB88-vdW against rev-vdW-DF2": {"on_each_member's_sign": {"agree": 2, "disagree": 0, "too_close_to_tell": 2}, "on_each_pair's_order": {"agree": 5, "disagree": 0, "too_close_to_tell": 1}, "mean_difference": 0.0175, "mean_absolute_difference_as_percent_of_the_mean_size": 22.5, "mean_absolute_difference_in_changes_between_members_as_percent_of_their_mean_size": 22.6}, "RPBE against rev-vdW-DF2": {"on_each_member's_sign": {"agree": 4, "disagree": 0}, "on_each_pair's_order": {"agree": 5, "disagree": 1}, "mean_difference": -0.045, "mean_absolute_difference_as_percent_of_the_mean_size": 48.6, "mean_absolute_difference_in_changes_between_members_as_percent_of_their_mean_size": 62.1}}}, {"quantity": "the barrier, as the rise from the reactants to the highest of them, the top and the products, in eV", "methods_and_checks": ["Plane-wave PAW DFT. rev-vdW-DF2 made the structures and vibrations, from starts that learned potentials proposed, and r²SCAN+rVV10, optB88-vdW and RPBE are single points on those structures. optB88-vdW is close kin to rev-vdW-DF2, so their agreement shows little, and RPBE has no dispersion, so it binds large fragments too weakly. A star marks what is adsorbed. Each fragment is alone in its cell on a clean face, where a film that grows is crowded and rough. Energies are electronic, with no zero-point energy unless they say so. Against 15 barriers of small molecules on Ru, Rh, Ir and NiAl, derived from measurements (three are those of functionals that match molecular beams, one of them RPBE), the mean absolute error was 0.41 eV (46% of the mean size) in rev-vdW-DF2, 0.50 (55%) in r²SCAN+rVV10, 0.35 (39%) in optB88-vdW and 0.16 (18%) in RPBE. On average rev-vdW-DF2 put the 7 from the gas 0.56 eV (77%) too low, the 5 splittings on the surface 0.29 eV (31%) too low and the 3 recombinations 0.28 eV (22%) too high. In rev-vdW-DF2, 29 differences between them of over 0.2 eV (0.87 on average) were 58% off, and 86% had the right sign. So rev-vdW-DF2 missed our pass mark (0.2 eV and 25%, with differences under 50% off and 85% right in sign). RPBE met it. Trends between faces are barely tested. No measured case had a halogen, a precursor or a large ligand, or was on Mo or a silicide. In all 26 whole reactions that were checked against tabulated enthalpies (of metal halides, carbonyls and RuO₄), all four methods put the way from the gaseous precursor to the film too far uphill, by a mean 1.6 to 1.9 eV a molecule (47% to 57% of the mean size). Their spread doesn't show this error, and how it's shared among the steps is unknown."], "members": [{"member": "Cu(111)", "rev-vdW-DF2": 0.37, "r²SCAN+rVV10": 0.32, "optB88-vdW": 0.39, "RPBE": 0.61}, {"member": "η₂-CuAl(001)", "note": "The Cu–P distance is already 3.03 Å in the minimum before this saddle, which is past what counts as a bond.", "rev-vdW-DF2": 0.76, "r²SCAN+rVV10": 0.8, "optB88-vdW": 0.76, "RPBE": 0.85}, {"member": "θ-CuAl₂(001)", "note": "The Cu–P distance is already 3.07 Å in the minimum before this saddle, which is past what counts as a bond. Cu(acac)* moves distant atoms of the slab by up to 0.51 Å, so its energy may include a change of the face itself. ", "rev-vdW-DF2": 0.67, "r²SCAN+rVV10": 0.85, "optB88-vdW": 0.61, "RPBE": 0.79}, {"member": "θ-CuAl₂(101)", "rev-vdW-DF2": 0.26, "r²SCAN+rVV10": 0.35, "optB88-vdW": 0.26, "RPBE": 0.34}], "agreement": {"margin": 0.05, "all methods but RPBE": {"on_each_member's_sign": {"agree": 4, "disagree": 0}, "on_each_pair's_order": {"agree": 4, "disagree": 0, "too_close_to_tell": 2}}, "all methods": {"on_each_member's_sign": {"agree": 4, "disagree": 0}, "on_each_pair's_order": {"agree": 4, "disagree": 0, "too_close_to_tell": 2}}, "r²SCAN+rVV10 against rev-vdW-DF2": {"on_each_member's_sign": {"agree": 4, "disagree": 0}, "on_each_pair's_order": {"agree": 4, "disagree": 0, "too_close_to_tell": 2}, "mean_difference": 0.065, "mean_absolute_difference_as_percent_of_the_mean_size": 17.5, "mean_absolute_difference_in_changes_between_members_as_percent_of_their_mean_size": 41.1}, "optB88-vdW against rev-vdW-DF2": {"on_each_member's_sign": {"agree": 4, "disagree": 0}, "on_each_pair's_order": {"agree": 6, "disagree": 0}, "mean_difference": -0.01, "mean_absolute_difference_as_percent_of_the_mean_size": 3.9, "mean_absolute_difference_in_changes_between_members_as_percent_of_their_mean_size": 13.3}, "RPBE against rev-vdW-DF2": {"on_each_member's_sign": {"agree": 4, "disagree": 0}, "on_each_pair's_order": {"agree": 6, "disagree": 0}, "mean_difference": 0.133, "mean_absolute_difference_as_percent_of_the_mean_size": 25.7, "mean_absolute_difference_in_changes_between_members_as_percent_of_their_mean_size": 28.3}}}]}